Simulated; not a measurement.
{"fragment": "CHNH", "formula": "CH2N", "face": "W(110)", "about": "Part of a network of reactions for the thermal atomic layer deposition of W on itself. The slab was cut from the crystal at rev-vdW-DF2's lattice (a = 3.172 Å), and is 6.7 Å thick, with its lowest 50% of atoms held. In rev-vdW-DF2's tests of this slab with Cl, CO and an adatom, a finer k-mesh than the energies' moved an energy of adsorption by up to 0.04 eV (2.1%), a wider cell (where the site was the same) by 0.010 eV (0.5%), and more held layers by 0.02 eV (0.8%), where the percentages are of those energies' mean size.", "method": "Plane-wave PAW DFT. rev-vdW-DF2 made the structures and vibrations, from starts that learned potentials proposed, and r²SCAN+rVV10, optB88-vdW and RPBE are single points on those structures. optB88-vdW is close kin to rev-vdW-DF2, so their agreement shows little, and RPBE has no dispersion, so it binds large fragments too weakly. A star marks what is adsorbed. Each fragment is alone in its cell on a clean face, where a film that grows is crowded and rough. Energies are electronic, with no zero-point energy unless they say so. The slab is W64, with its lowest 32 atoms held, in a cell of 1.14 nm² by 22.5 Å, with a dipole correction. Its k-mesh is 3×3 for structures and 3×3 for energies, which are extrapolated from a Gaussian smearing of 0.2 eV. Each energy had a search for lower electronic states. rev-vdW-DF2's also tested for a magnet, and the other methods have spin only where it found one. Free molecules and solids were relaxed in rev-vdW-DF2 too, in cells and meshes of their own, and each method has one cutoff for them and the slab. Atoms count as bonded within 1.22 times the sum of their covalent radii plus 0.1 Å, and hollows of different stacking aren't told apart. Wavenumbers are with the slab held still, so by the reduced mass the stretch of a bond to one of its atoms is too low, by up to about half where that atom is much the lighter.", "search": "The learned potential PET-MAD relaxed 40 starts, which were made by docking it at random sites. It then tried 16 changes to the lowest. Another learned potential relaxed 96 more starts. DFT relaxed 3 of the proposed structures.", "known_errors": ["Against 9 binding energies of H, O and small molecules on Ru, Rh and Ir, derived from measurements, the mean absolute error was 0.33 eV (29% of the mean size) in rev-vdW-DF2, 0.49 (43%) in r²SCAN+rVV10, 0.33 (29%) in optB88-vdW and 0.29 (25%) in RPBE. In rev-vdW-DF2, all of them were too strong. RPBE's error is mostly that of NH₃ and two alkanes, which it binds too weakly or not at all. In rev-vdW-DF2, 7 differences between them of over 0.2 eV (0.61 on average) were 25% off, and 100% had the right sign. So rev-vdW-DF2 missed our pass mark (0.2 eV and 25%, with differences under 50% off and 85% right in sign). Trends between faces are barely tested. No measured case had a halogen, a precursor or a large ligand, or was on Mo or a compound.", "A random 75 early fragments were searched again, about three times as hard and from another seed. In rev-vdW-DF2 that found a state over 0.1 eV lower (3% of a mean formation energy) in 6 of them, by at most 0.8 eV. The larger ones among them had had about 50 to 65 starts on PET-MAD, where later ones have 112."], "formation_energy_eV": {"reaction": "CH4(g) + NH3(g) → CHNH* + 2.5 H2(g)", "rev-vdW-DF2": -0.35, "r²SCAN+rVV10": -0.45, "optB88-vdW": -0.26, "RPBE": 0.49, "range": "0.94 eV, 243% of their mean size (0.19 eV without RPBE)", "signs": "differ, but only by RPBE's"}, "in_rev-vdW-DF2": {"bonded": "C to 3 W; N to 3 W", "bonds_to_the_slab_Å": {"C1–W(s)": [2.15, 2.31, 2.32], "N3–W(s)": [2.16, 2.31, 2.33]}, "own_bonds_Å": {"C1–H2": 1.1, "C1–N3": 1.43, "N3–H4": 1.03}, "bader_charge_e": -1.11, "bader_charges_e": {"C1": -0.34, "H2": 0.07, "N3": -1.23, "H4": 0.4}, "work_function_eV": {"clean": 5.02, "with_it": 4.47}, "d_band_centre_of_the_bonded_atoms_when_clean_eV": 0.0, "largest_move_of_a_slab_atom_Å": 0.08, "wavenumbers_cm-1": "141 273 283 423 513 748 786 984 1095 1259 2966 3308", "poses_and_their_eV_above_it_on_the_structures_mesh": [["C to 3 W; N to 3 W", 0.0], ["C to 2 W; N to 2 W", 0.36]], "structure_Å": "C1 0.00 0.00 1.54; H2 0.34 -0.24 2.56; N3 -1.16 0.85 1.53; H4 -1.48 1.09 2.48; W(s) 1.26 -0.88 0.03; W(s) 0.38 1.75 0.06; W(s) -1.51 -0.93 0.06; W(s) -2.42 1.72 0.02"}, "run_times": ["a search for a fragment's poses with the learned potential PET-MAD (68 atoms): 136 s on 16 vCPUs (Intel Xeon).", "relaxations with a learned potential, and not DFT (68 atoms): 11 s on one shared H100.", "rev-vdW-DF2 relaxation of a slab, 4 runs (64 to 68 atoms): 78 to 362 s each on 16 vCPUs (AMD EPYC, Intel Xeon).", "rev-vdW-DF2 single point on a slab, with a search for lower electronic states, 3 runs (64 to 68 atoms): 35 to 814 s each on 16 vCPUs (AMD EPYC, Intel Xeon).", "r²SCAN+rVV10 single point on a slab, with a search for lower electronic states, 2 runs (64 to 68 atoms): 117 to 196 s each on 16 vCPUs (AMD EPYC, Intel Xeon).", "optB88-vdW single point on a slab, with a search for lower electronic states, 2 runs (64 to 68 atoms): 40 to 75 s each on 16 vCPUs (AMD EPYC).", "RPBE single point on a slab, with a search for lower electronic states, 2 runs (64 to 68 atoms): 36 to 51 s each on 16 vCPUs (AMD EPYC).", "rev-vdW-DF2 force constants of an adsorbate by finite differences in the DFT code (68 atoms): 1,876 s on 16 vCPUs (Intel Xeon)."]}